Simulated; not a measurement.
{"formula": "CrCoRuSi", "space_group": "F-43m", "property": "magnetic moments under pressure", "method": {"name": "r²SCAN, from cells of slightly less and more volume with the shape and atoms relaxed, at 0 K", "program": "dft", "known_error": "In our tests of r²SCAN on three strongly magnetic metals, the net moment's fall with pressure was within 12% of the measured one in two of them, but three times too small in YFe₂, and in 29 crystals whose d ln m/d ln V was 1 or more, another meta-GGA found no magnetic order in half, and typically differed by a factor of two in the rest."}, "notes": ["The remaining notes are on the crystal's structure and ground state.", "r²SCAN puts the magnetic metals Cr, Fe and Co too low in energy beside many of their compounds, so one that has been made can seem unstable, most of all where that element is among its competing phases.", "r²SCAN can give a metal moments that are too large, or that the real one lacks, and can choose the wrong order."], "structure": {"cell": {"a": 5.759}, "sites": [["Cr", "4a", 0, 0, 0], ["Co", "4c", 0.25, 0.25, 0.25], ["Ru", "4d", 0.75, 0.75, 0.75], ["Si", "4b", 0.5, 0.5, 0.5]], "relaxed_in": "r²SCAN", "starting_structure": "a calculated one from the Open Quantum Materials Database"}, "values": {"log_moment_slope_with_log_volume": 0.77, "hydrostatic_bulk_modulus_GPa": 248}, "ground_state": {"method": "r²SCAN", "program": "dft", "energy_above_hull_meV_per_atom": 84, "magnetic_order": "ferromagnetic"}, "notes_on_the_results": {"notes": ["With 2% less and more volume (steps of 0.02 in ln V), and the shape and atoms relaxed, in the same magnetic order, the pressure changes by +5.20 and −4.73 GPa, which is a bulk modulus of 248 GPa.", "The integral of the spin density's size, which is 0.93 μB per atom, changes by −1.45% when squeezed and by +1.63% when stretched, so d ln m/d ln V is 0.77. The net moment changes by 0.000 and +0.001 μB per formula unit."]}, "run_times": {"this_property": ["r²SCAN relaxation in a fixed cell, 3 runs (4 atoms, 16×16×16 k-mesh, spin-polarised, 1 step): 10 to 14 s each on 16 vCPUs (Intel Xeon), summing to 36 s."]}}